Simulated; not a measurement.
{"formula": "Rh2ZnSn", "space_group": "P4/mmm", "property": "orbital make-up of the electronic states", "method": {"name": "r²SCAN, with Löwdin's projections of the states", "program": "our DFT code", "known_error": "In our tests on 61 crystals, our DFT code and VASP agreed within 0.05 eV on a centre and 1 point on a share nine times in ten, but another choice of orbitals often changes a share by 10 to 60% of itself, and typically moves a centre by 0.1 eV, or by 0.3 for an early metal's d and 0.7 for a metal's p."}, "notes": ["Our DFT code projects the states on free atoms' orbitals, made orthogonal by Löwdin's method, and our own script averages over energy, so counts and shares are approximate.", "A shell's centre is the mean energy of the middle 80% of its filled states, over all its element's atoms, and its marks are the means around their 10% and 90% points. Its count includes its share of the bonds, so a formally empty shell has one too.", "In our tests against measurement (in arXiv:1505.05245 and arXiv:2007.11150), r²SCAN put the d states of Zn and Cd 1.6 to 3.2 eV too high.", "Energies are from the Fermi level, and states are counted down to −12 eV, or −17 for Zn 3d, Sn 5s and Sn 5p. A shell may have gaps between its marks, so its centre is a mean and needn't be a level. Weight in a distant band can pull a mark far out, and the centre too.", "Densities of states are of both spins, and are converged to about 5%, except beside narrow peaks and in dips. Those at the Fermi level are averaged over about 0.1 eV, so beside a steep edge they take in its tail.", "The rest of the states lies in shells that aren't named, such as most elements' outer s, or in no orbital, as between the atoms. Most metals' empty p shells aren't projected on, so their neighbours' counts and shares take in part of that weight.", "These states are calculated without spin–orbit coupling, which would split Sn 5p."], "caution": "The crystal's structure or ground state is in some doubt; see the notes after the results.", "structure": {"cell": {"a": 4.268, "c": 3.294}, "sites": [["Rh", "2e", 0, 0.5, 0.5], ["Zn", "1a", 0, 0, 0], ["Sn", "1c", 0.5, 0.5, 0]], "relaxed_in": "r²SCAN", "starting_structure": "a calculated one from the Open Quantum Materials Database"}, "values": {"filled_shells": {"Rh 4d": {"electrons_per_atom": 8.6, "centre_eV": -2.63, "lower_mark_eV": -5.1, "upper_mark_eV": -1.1}, "Zn 3d": {"electrons_per_atom": 10.0, "centre_eV": -7.38, "lower_mark_eV": -7.6, "upper_mark_eV": -6.7}, "Sn 5s": {"electrons_per_atom": 1.3, "centre_eV": -8.92, "lower_mark_eV": -10.6, "upper_mark_eV": -4.4}, "Sn 5p": {"electrons_per_atom": 2.7, "centre_eV": -4.66, "lower_mark_eV": -7.5, "upper_mark_eV": -1.7}}, "states_at_the_fermi_level_per_eV_per_atom": 0.3, "mean_states_per_eV_per_atom_in_ranges_from_the_fermi_level": {"−1.5 to 0 eV": 0.65, "−0.3 to 0 eV": 0.35, "0 to 0.3 eV": 0.27, "0 to 1.5 eV": 0.41}, "shares_at_the_fermi_level_percent": {"Rh 4d": 64, "Sn 5p": 16, "Sn 5s": 5, "Zn 3d": 1, "the rest": 15}, "states_at_the_fermi_level_per_eV_per_atom_of_its_element": {"Rh 4d": 0.38, "Zn 3d": 0.007, "Sn 5s": 0.059, "Sn 5p": 0.19}}, "ground_state": {"method": "r²SCAN", "program": "our DFT code", "energy_above_hull_meV_per_atom": 45, "magnetic_order": "none"}, "notes_on_the_results": {"notes": ["Within 1.5 eV of the Fermi level the density of states, per eV and atom and averaged over about 0.1 eV, is highest (1.49) at −1.30 eV. Within 1.5 eV of the Fermi level it is lowest (0.25) at +0.05 eV.", "The remaining notes are on the crystal's structure and ground state.", "Another structure of this formula, one from the Materials Project in space group Fm-3m, lies 35 meV per atom below the crystal."]}, "run_times": {"this_property": ["Our DFT code, r²SCAN single point with density of states (4 atoms, 704 k-points, 4,500-point k-mesh for the density of states): 27 s on 4 vCPUs (Intel Xeon)."]}}